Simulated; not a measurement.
{"formula": "TaNb2Tc3", "space_group": "P4/mmm", "property": "orbital make-up of the electronic states", "method": {"name": "r²SCAN, with Löwdin's projections of the states", "program": "our DFT code", "known_error": "In our tests on 61 crystals, our DFT code and VASP agreed within 0.05 eV on a centre and 1 point on a share nine times in ten, but another choice of orbitals often changes a share by 10 to 60% of itself, and typically moves a centre by 0.1 eV, or by 0.3 for an early metal's d and 0.7 for a metal's p."}, "notes": ["Our DFT code projects the states on free atoms' orbitals, made orthogonal by Löwdin's method, and our own script averages over energy, so counts and shares are approximate.", "A shell's centre is the mean energy of the middle 80% of its filled states, over all its element's atoms, and its marks are the means around their 10% and 90% points. Its count includes its share of the bonds, so a formally empty shell has one too.", "Energies are from the Fermi level, and states are counted down to −12 eV, or −17 for Ta 5d and Nb 4d. A shell may have gaps between its marks, so its centre is a mean and needn't be a level. Weight in a distant band can pull a mark far out, and the centre too.", "Densities of states are of both spins, and are converged to about 5%, except beside narrow peaks and in dips. Those at the Fermi level are averaged over about 0.1 eV, so beside a steep edge they take in its tail.", "The rest of the states lies in shells that aren't named, such as most elements' outer s, or in no orbital, as between the atoms. Most metals' empty p shells aren't projected on, so their neighbours' counts and shares take in part of that weight.", "These states are calculated without spin–orbit coupling, which would split Ta 5d."], "values": {"filled_shells": {"Ta 5d": {"electrons_per_atom": 3.8, "centre_eV": -3.09, "lower_mark_eV": -4.9, "upper_mark_eV": -1.3}, "Nb 4d": {"electrons_per_atom": 4.1, "centre_eV": -3.01, "lower_mark_eV": -4.7, "upper_mark_eV": -1.3}, "Tc 4d": {"electrons_per_atom": 6.1, "centre_eV": -2.78, "lower_mark_eV": -4.6, "upper_mark_eV": -1.1}}, "states_at_the_fermi_level_per_eV_per_atom": 0.26, "mean_states_per_eV_per_atom_in_ranges_from_the_fermi_level": {"−1.5 to 0 eV": 0.58, "−0.3 to 0 eV": 0.26, "0 to 0.3 eV": 0.25, "0 to 1.5 eV": 0.76}, "shares_at_the_fermi_level_percent": {"Tc 4d": 40, "Nb 4d": 27, "Ta 5d": 10, "the rest": 22}, "states_at_the_fermi_level_per_eV_per_atom_of_its_element": {"Ta 5d": 0.16, "Nb 4d": 0.21, "Tc 4d": 0.21}}, "structure": {"cell": {"a": 3.174, "c": 9.52}, "sites": [["Ta", "1a", 0, 0, 0], ["Nb", "2g", 0, 0, 0.3334], ["Tc", "1d", 0.5, 0.5, 0.5], ["Tc", "2h", 0.5, 0.5, 0.1663]], "relaxed_in": "r²SCAN", "starting_structure": "a calculated one from the Open Quantum Materials Database"}, "ground_state": {"method": "r²SCAN", "program": "our DFT code", "energy_above_hull_meV_per_atom": 1, "magnetic_order": "none"}, "notes_on_the_results": {"notes": ["Within 1.5 eV of the Fermi level the density of states, per eV and atom and averaged over about 0.1 eV, is highest (1.83) at the upper end of that range. Within 1.5 eV of the Fermi level it is lowest (0.24) at +0.05 eV."]}, "run_times": {"this_property": ["Our DFT code, r²SCAN single point with density of states (6 atoms, 484 k-points, 3,087-point k-mesh for the density of states): 41 s on 4 vCPUs (Intel Xeon)."]}}